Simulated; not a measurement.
{"formula": "Ba2AgCuS2F2", "space_group": "P-4m2", "property": "Raman spectrum", "method": {"name": "harmonic modes at Γ, from force constants, Born charges and Raman tensors by perturbation theory in r²SCAN, with Placzek's formula for a powder's areas at 532 nm and 300 K, off resonance", "program": "The DFT code, with our own scripts for the modes, their symmetries and their areas", "known_error": "In our tests on 40 insulators, half of 110 measured Raman lines were met within 1.4%, and nine in ten within 7%; none of those crystals had an imaginary mode at Γ."}, "notes": ["Strongest means of largest area. Widths aren't calculated, and a narrow line may stand taller.", "A mode whose frequency is imaginary or zero has no Raman strength.", "Only a few kinds of bond are examined in naming a mode's motion, so it may also stretch others.", "A negative frequency is an imaginary one.", "Copper's filled 3d levels lie too high in r²SCAN, which often makes the gap far too narrow, so the electrons' response may be several times too large.", "Stability away from Γ wasn't calculated.", "The remaining notes are on the crystal's structure and ground state.", "r²SCAN puts Cu's and Ag's filled d levels too high, so such a compound's gap is typically 0.6 to 1.1 eV too narrow, and can close."], "caution": "Some of these results are doubtful; see the notes after them.", "values": {"lines_allowed_by_symmetry": 14, "strongest_line_cm-1": null, "strongest_line_percent_of_area": null, "strongest_line_efficiency_1e-9_per_cm_per_sr": null, "total_efficiency_1e-9_per_cm_per_sr": null, "lines": [{"frequency_cm-1": -60, "symmetry": "E", "area_percent_of_strongest": null, "kinetic_energy_and_motion": "Cu 39%, S 34%; stretches Cu–S"}, {"frequency_cm-1": 47, "symmetry": "B2", "area_percent_of_strongest": null, "kinetic_energy_and_motion": "Cu 74%, Ag 21%; stretches Cu–S"}, {"frequency_cm-1": 55, "symmetry": "E", "area_percent_of_strongest": null, "kinetic_energy_and_motion": "Cu 44%, Ag 44%"}, {"frequency_cm-1": 81, "symmetry": "E", "area_percent_of_strongest": null, "kinetic_energy_and_motion": "Ba 78%"}, {"frequency_cm-1": 94, "symmetry": "B2", "area_percent_of_strongest": null, "kinetic_energy_and_motion": "Ba 40%, Ag 37%"}, {"frequency_cm-1": 101, "symmetry": "E", "area_percent_of_strongest": null, "kinetic_energy_and_motion": "S 48%, Ba 44%"}, {"frequency_cm-1": 141, "symmetry": "A1", "area_percent_of_strongest": null, "kinetic_energy_and_motion": "Ba 96%"}, {"frequency_cm-1": 153, "symmetry": "B2", "area_percent_of_strongest": null, "kinetic_energy_and_motion": "S 65%, Ag 22%; stretches Ag–S"}, {"frequency_cm-1": 207, "symmetry": "E", "area_percent_of_strongest": null, "kinetic_energy_and_motion": "F 88%"}, {"frequency_cm-1": 212, "symmetry": "B2", "area_percent_of_strongest": null, "kinetic_energy_and_motion": "F 100%"}, {"frequency_cm-1": 233, "symmetry": "E", "area_percent_of_strongest": null, "kinetic_energy_and_motion": "S 89%; stretches Ag–S"}, {"frequency_cm-1": 249, "symmetry": "A1", "area_percent_of_strongest": null, "kinetic_energy_and_motion": "S 96%"}, {"frequency_cm-1": 269, "symmetry": "E", "area_percent_of_strongest": null, "kinetic_energy_and_motion": "F 98%"}, {"frequency_cm-1": 294, "symmetry": "B2", "area_percent_of_strongest": null, "kinetic_energy_and_motion": "F 81%"}], "optical_modes_by_where_symmetry_allows_them": {"Raman": "2A1", "Raman and infrared": "5B2 + 7E"}, "mean_electronic_permittivity": 4.83}, "structure": {"cell": {"a": 4.184, "c": 9.2}, "sites": [["Ag", "1a", 0, 0, 0], ["Ba", "2g", 0, 0.5, 0.3279], ["Cu", "1b", 0.5, 0.5, 0], ["S", "2g", 0, 0.5, 0.8383], ["F", "1c", 0.5, 0.5, 0.5], ["F", "1d", 0, 0, 0.5]], "relaxed_in": "r²SCAN", "starting_structure": "a calculated one from the Open Quantum Materials Database"}, "ground_state": {"method": "r²SCAN", "program": "dft", "energy_above_hull_meV_per_atom": 32, "magnetic_order": "none"}, "notes_on_the_results": {"notes": ["Its lines under 50 cm⁻¹ aren't counted among the strongest, in the shares or in the efficiencies. They lie close to the laser's own line, and their areas go nearly as the inverse square of an unsure frequency. As calculated, and in percent of the strongest line above 50 cm⁻¹, the area is 348 at 47 cm⁻¹.", "By the unsettled areas, the line of largest area above 50 cm⁻¹, at 55 cm⁻¹ and of symmetry E, has an efficiency of 376 × 10⁻⁹ per cm and steradian, and 44% of the area of all the transverse lines above 50 cm⁻¹. Together, they have 854 × 10⁻⁹ per cm and steradian.", "No strongest line or area counts as a value, since the structure is unstable as calculated.", "For the three strongest lines above 50 cm⁻¹ by the unsettled areas, the sites with at least 15% of the kinetic energy are: Cu (44%) and Ag (44%) in the E line at 55 cm⁻¹; S (96%) in the A1 line at 249 cm⁻¹; F1 (50%) and F2 (50%) in the B2 line at 212 cm⁻¹. An element's sites are numbered in the structure's order.", "With a least direct gap of only 1.92 eV in r²SCAN, the Raman strengths are rough, and in our test a gap of 1.2 eV gave ZnO the wrong strongest line. They grow fast as a gap narrows, so any error in the gap shows in them, and a laser of 2.33 eV that is near the real gap, or above it, gives other strengths, by resonance.", "An imaginary frequency means that in r²SCAN the crystal would distort along that vibration. Moving the atoms along the vibration at 60i cm⁻¹ would lower the space group to Pm or C2, or further, depending on how its components are combined.", "Polar modes are given at their transverse frequencies, with only the Raman area that is scattered within about 15 cm⁻¹ of those. Their longitudinal and oblique waves scatter at other frequencies, up to 361 cm⁻¹, and are left out of the lines, the total and the shares."]}, "run_times": {"this_property": ["r²SCAN DFPT Γ-point phonons, permittivity and Born charges with their ground state (8 atoms, 100 k-points, further k-points of its own for the field's response): 29 s on 16 vCPUs (AMD EPYC).", "r²SCAN DFPT Raman tensors and χ⁽²⁾ with their ground state (8 atoms, 108 k-points, further k-points of its own for the field's response): 1.8 min on 16 vCPUs (AMD EPYC).", "Together these used 36 vCPU-minutes."]}}